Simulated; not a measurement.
{"formula": "V5W2Ir", "space_group": "I4/mmm", "property": "plasma frequency and Fermi velocity", "method": {"name": "r²SCAN", "program": "The DFT code and BoltzTraP2 26.3.1", "known_error": "In our tests on 28 metals, its plasma frequencies missed the measured ones by 13% in the median and were mostly too high, most of all in the magnets Fe and FeSn, at 1.7 and 2.6 times the measured."}, "notes": ["BoltzTraP2 interpolated the bands from 180 irreducible k-points. The sums over the Fermi surface are at 300 K, without spin–orbit coupling. The plasma frequency is Drude's, unscreened. All electrons are taken to have one mean free path λ, which isn't calculated. Correlations that make electrons heavier are left out."], "structure": {"cell": {"a": 6.051, "c": 6.062}, "sites": [["V", "2a", 0, 0, 0], ["V", "8f", 0.25, 0.25, 0.25], ["W", "4c", 0, 0.5, 0], ["Ir", "2b", 0, 0, 0.5]], "relaxed_in": "r²SCAN", "starting_structure": "a calculated one from the Alexandria database"}, "values": {"plasma_frequency_eV": 4.91, "rms_fermi_velocity_1e5_m_per_s": 5.62, "resistivity_times_mean_free_path_1e-16_ohm_m2": 12.4, "lowest_plasma_frequency_eV": 4.9, "highest_plasma_frequency_eV": 4.94, "resistivity_times_mean_free_path_along_best_axis_1e-16_ohm_m2": 12.2, "resistivity_times_mean_free_path_along_worst_axis_1e-16_ohm_m2": 12.7}, "ground_state": {"method": "r²SCAN", "program": "dft", "energy_above_hull_meV_per_atom": 31, "magnetic_order": "none"}, "notes_on_the_results": {"notes": ["The plasma frequency is 4.90 eV in the ab plane and 4.94 along c, with a root mean square of 4.91. On their own k-mesh, these sums have 0.41 states per eV and atom at the Fermi level.", "The resistivity times λ is 12.2 × 10⁻¹⁶ Ω m² in the ab plane and 12.7 along c, with a harmonic mean of 12.4."]}, "run_times": {"this_property": ["r²SCAN single point with band energies, 2 runs (8 atoms, 8×8×8 k-mesh): 10 s (bands at 75 k-points) and 13 s (bands at 180 k-points) on 4 vCPUs (AMD EPYC).", "r²SCAN single point with band energies (8 atoms, 8×8×8 k-mesh, bands at 320 k-points): 7 s on 16 vCPUs (AMD EPYC).", "BoltzTraP2, band interpolation and Boltzmann transport, 2 runs (8 atoms): 12 s (13 bands, 75 irreducible k-points) and 14 s (15 bands, 180 irreducible k-points) on 4 vCPUs (AMD EPYC).", "Together these used 5.1 vCPU-minutes."]}}